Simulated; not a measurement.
{"formula": "RbCoF3", "space_group": "Pm-3m", "property": "the electronic and static permittivities, Born charges and optical vibrations at Γ", "method": {"name": "the dielectric response, starting from the crystal as relaxed in RPBE", "program": "our DFT code", "run_in": "RPBE", "as_run": ["Our DFT code calculated the response to a field and the vibrations at Γ by perturbation theory in RPBE, for the relaxed crystal, in its magnetic order and averaged over that order's domains."], "by_quantity": ["birefringence: RPBE, of the electrons alone, at long wavelengths; in size", "refractive index: RPBE, of the electrons alone, at long wavelengths"], "in_general": "Perturbation theory gives the electronic permittivity and, except in most magnets, the Born charges. Where it can't take the ground state's functional, another stands in. Harmonic vibrations give the ions' part. Against measurements, r²SCAN's electronic permittivity was typically 5% off (HSE06's 2%), at worst 31% high or 66% low, and the top frequency 3%. Across 120 crystals, r²SCAN's static permittivity was typically 4% off below 20, and 21% above. Our DFT code gives the electrons' response and force constants. A repeat uses VASP. Our own scripts take slopes where runs give only forces or Berry phases, impose symmetry and sum rules, find the modes, and apply Gonze and Lee's formulas.", "caveats": ["In our tests r²SCAN's ε∞ was 7% above measurement in GaAs, but 29% in Cu₂O, whose band edge has d states."]}, "notes": ["Our DFT code calculated the response to a field and the vibrations at Γ by perturbation theory in RPBE, for the relaxed crystal, in its magnetic order and averaged over that order's domains."], "caution": "Some of these results are doubtful; see the notes after them.", "values": {"electronic_permittivity": 2.89, "static_permittivity": 10.2, "refractive_index": 1.699, "birefringence": 0, "lowest_optical_vibration_at_Γ_in_cm⁻¹": 106, "highest_vibration_at_Γ_without_the_longitudinal_shift_in_cm⁻¹": 279, "highest_vibration_at_Γ_with_the_longitudinal_shift_in_cm⁻¹": 372}, "structure": {"cell": {"a": 4.267}, "sites": [["Rb", "1a", 0, 0, 0], ["Co", "1b", 0.5, 0.5, 0.5], ["F", "3c", 0, 0.5, 0.5]], "relaxed_in": "RPBE", "starting_structure": "a calculated one from the Materials Cloud three-dimensional crystals database, as copied in the data set Massive Atomic Diversity"}, "notes_on_the_results": {"notes": ["Electronic permittivity ε∞, with the ions held: 2.89. Well below the gap and above the vibrations, the mean gives a refractive index of 1.699. In RPBE, whose gaps are usually too narrow, the least direct gap is only 0.93 eV, so the index and the figures that follow from it may be too large. In our tests r²SCAN's ε∞ was 7% above measurement in GaAs, but 29% in Cu₂O, whose band edge has d states.", "Born charges in e, as means over directions: Rb +1.25, Co +2.47, F −1.24 (principal values −2.00, −0.86 and −0.86).", "Static permittivity, with the ions free and the cell held: 10.2. Of the 7.30 that the ions add to the mean, 5.25 comes from the vibration at 191 cm⁻¹ (kinetic energy 55% F and 44% Co), 1.38 from that at 106 cm⁻¹ (57% Rb, 25% Co and 18% F) and 0.67 from that at 279 cm⁻¹ (99% F). The polar vibrations' mean frequency, weighted by what each adds and taken over inverse squares, is 163 cm⁻¹.", "Optical vibrations at Γ, without the longitudinal shift, in cm⁻¹: 106* (×3), 177 (×3), 191* (×3), 279* (×3). Those marked * are infrared-active. The lowest one's kinetic energy is 57% Rb, 25% Co and 18% F, and the highest one's 99% F. With the field that a long polar wave brings, the highest frequency in any direction is 372 cm⁻¹, and that vibration's kinetic energy is 75% F and 23% Co."], "on_the_method": {"caveats": ["In RPBE, whose gaps are usually too narrow, the least direct gap is only 0.93 eV, so the index and the figures that follow from it may be too large."]}}, "run_times": {"this_calculation": ["Our DFT code, RPBE DFPT Γ-point phonons, permittivity and Born charges with their ground state (10 atoms, 162 k-points, 648-point k-mesh for the field's response in a reduced basis, spin-polarised): 94 s on 16 vCPUs (AMD EPYC)."]}}